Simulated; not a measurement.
{"formula": "LaMg2Ga6", "space_group": "Immm", "property": "orbital make-up of the electronic states", "method": {"name": "r²SCAN, with Löwdin's projections of the states", "program": "our DFT code", "known_error": "In our tests on 61 crystals, our DFT code and VASP agreed within 0.05 eV on a centre and 1 point on a share nine times in ten, but another choice of orbitals often changes a share by 10 to 60% of itself, and typically moves a centre by 0.1 eV, or by 0.3 for an early metal's d and 0.7 for a metal's p."}, "notes": ["Our DFT code projects the states on free atoms' orbitals, made orthogonal by Löwdin's method, and our own script averages over energy, so counts and shares are approximate.", "A shell's centre is the mean energy of the middle 80% of its filled states, over all its element's atoms, and its marks are the means around their 10% and 90% points. Its count includes its share of the bonds, so a formally empty shell has one too.", "Energies are from the Fermi level, and states are counted down to −12 eV, or −17 for La 5d, Ga 4s and Ga 4p. A shell may have gaps between its marks, so its centre is a mean and needn't be a level. Weight in a distant band can pull a mark far out, and the centre too.", "Densities of states are of both spins, and are converged to about 5%, except beside narrow peaks and in dips. Those at the Fermi level are averaged over about 0.1 eV, so beside a steep edge they take in its tail.", "The rest of the states lies in shells that aren't named, such as most elements' outer s, or in no orbital, as between the atoms. Most metals' empty p shells aren't projected on, so their neighbours' counts and shares take in part of that weight.", "The d shell of La is wide enough to take in part of the neighbours' states, so its weight in the filled states and at the Fermi level can be too high.", "The f shell of La is empty in the free atom, so its count is mixed in from other states, and its weight in the filled states and at the Fermi level depends much on the projection."], "values": {"filled_shells": {"La 5d": {"electrons_per_atom": 2.0, "centre_eV": -2.6, "lower_mark_eV": -7.3, "upper_mark_eV": -0.4}, "La 4f": {"electrons_per_atom": 0.2, "centre_eV": -1.4, "lower_mark_eV": -4.4, "upper_mark_eV": -0.2}, "Ga 4s": {"electrons_per_atom": 1.1, "centre_eV": -6.81, "lower_mark_eV": -9.5, "upper_mark_eV": -2.7}, "Ga 4p": {"electrons_per_atom": 2.4, "centre_eV": -3.11, "lower_mark_eV": -7.5, "upper_mark_eV": -0.7}}, "states_at_the_fermi_level_per_eV_per_atom": 0.31, "mean_states_per_eV_per_atom_in_ranges_from_the_fermi_level": {"−1.5 to 0 eV": 0.37, "−0.3 to 0 eV": 0.31, "0 to 0.3 eV": 0.25, "0 to 1.5 eV": 0.43}, "shares_at_the_fermi_level_percent": {"Ga 4p": 64, "La 5d": 20, "Ga 4s": 6, "La 4f": 4, "the rest": 5}, "states_at_the_fermi_level_per_eV_per_atom_of_its_element": {"La 5d": 0.58, "La 4f": 0.11, "Ga 4s": 0.03, "Ga 4p": 0.3}}, "structure": {"cell": {"a": 4.219, "b": 7.225, "c": 12.103}, "sites": [["La", "2a", 0, 0, 0], ["Mg", "4j", 0.5, 0, 0.3828], ["Ga", "4h", 0, 0.1742, 0.5], ["Ga", "8l", 0, 0.3087, 0.3071]], "relaxed_in": "r²SCAN", "starting_structure": "a calculated one from the Alexandria database"}, "ground_state": {"method": "r²SCAN", "program": "our DFT code", "energy_above_hull_meV_per_atom": 47, "magnetic_order": "none"}, "notes_on_the_results": {"notes": ["Within 1.5 eV of the Fermi level the density of states, per eV and atom and averaged over about 0.1 eV, is highest (0.86) at the upper end of that range. Within 1.5 eV of the Fermi level it is lowest (0.17) at +0.35 eV."]}, "run_times": {"this_property": ["Our DFT code, r²SCAN single point with density of states (9 atoms, 9×9×9 k-mesh, 17×17×17 k-mesh for the density of states): 45 s on 16 vCPUs (AMD EPYC)."]}}